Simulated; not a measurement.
{"formula": "La6Zn5Sn", "space_group": "Cmmm", "property": "relaxed structure and formation energy", "method": {"name": "r²SCAN", "program": "dft", "known_error": "On alloys and other crystals with few anions or none in our tests, it missed measured formation enthalpies by 0.05 eV per atom and volumes by 1.5% on average. Its competing phases and elements may have used any of our builds. Put on one zero, their energies agreed within 0.13 meV per atom in nine of ten, but about one magnetic run in fifty ended in another state."}, "notes": ["A learned potential took the relaxation's first steps, and DFT finished it. No distortion of lower symmetry was looked for, except any that an order of spins or orbitals brings, so the crystal may be unstable against one.", "The values with spin–orbit coupling rest on a further run, with no atom moved. All the others leave it out.", "The hull is built from a list of measured and predicted phases of these elements, in the same method. Most of those were relaxed by a learned potential and then loosely by DFT, which in a few left the potential's cell as it was.", "The states at the Fermi level are averaged over about 0.1 eV.", "A label such as La1 counts that element's sites, in the structure's order.", "The formation energy is relative to double hcp La, hcp Zn and grey Sn.", "Our list of phases has no other structure of this formula, so none was compared.", "r²SCAN puts grey tin, the reference for Sn, about 0.1 eV per atom too far below white tin, the metal (against the real difference in Mehl et al., arXiv:2010.07168). So a metal's formation energy can be about 0.1 eV too high for each Sn atom, as our fit to measured intermetallics also finds, with a wide scatter. That changes its energy above the hull only where elemental Sn is a competing phase."], "structure": {"cell": {"a": 5.364, "b": 16.181, "c": 7.584}, "sites": [["La", "4k", 0, 0, 0.2431], ["La", "8n", 0, 0.3309, 0.2404], ["Zn", "2b", 0.5, 0, 0], ["Zn", "4i", 0, 0.1652, 0], ["Zn", "4j", 0, 0.1755, 0.5], ["Sn", "2c", 0.5, 0, 0.5]], "relaxed_in": "r²SCAN", "before_relaxation": {"source": "a guess, made by putting other elements into a known structure and scaling its cell", "space_group": "Cmmm", "cell": {"a": 5.365, "b": 16.15, "c": 7.539}, "sites": [["La", "4k", 0, 0, 0.2561], ["La", "8n", 0, 0.3358, 0.2506], ["Zn", "2b", 0.5, 0, 0], ["Zn", "4i", 0, 0.1668, 0], ["Zn", "4j", 0, 0.1759, 0.5], ["Sn", "2c", 0.5, 0, 0.5]]}}, "values": {"formation_energy_eV_per_atom": -0.412, "energy_above_hull_meV_per_atom": 41, "cohesive_energy_eV_per_atom": 3.26, "band_gap_eV": 0.0, "states_at_fermi_level_per_eV_per_atom": 1.12, "unenhanced_sommerfeld_coefficient_mJ_per_K2_per_mol_of_atoms": 2.64, "density_g_per_cm3": 6.45, "volume_Å3_per_atom": 27.43, "magnetic_order": "none", "formation_energy_with_spin_orbit_eV_per_atom": -0.413, "band_gap_with_spin_orbit_eV": 0.0, "states_at_fermi_level_with_spin_orbit_per_eV_per_atom": 1.12, "dimensions_of_bonding": 3, "is_polar": false, "nearest_neighbours_Å": {"La–Zn": 3.19, "La–Sn": 3.32}, "neighbours": {"La1": "6 Zn (4 at 3.25 and 2 at 3.44 Å), 2 Sn at 3.32 Å and 6 La (1 at 3.69, 4 at 3.83 and 1 at 3.90 Å)", "La2": "7 Zn at 3.19 to 3.33 Å, 1 Sn at 3.37 Å and 6 La at 3.65 to 3.94 Å", "Zn1": "8 La (4 at 3.25 and 4 at 3.29 Å) [cube]", "Zn2": "8 La (6 at 3.24 and 2 at 3.25 Å) [cube]", "Zn3": "8 La (2 at 3.19, 4 at 3.33 and 2 at 3.44 Å)", "Sn": "8 La (4 at 3.32 and 4 at 3.37 Å)"}, "shortest_distances_of_other_pairs_Å": {"Zn–Zn": 3.61, "Zn–Sn": 3.79}, "lowest_mixture_of_other_formulas": [{"formula": "LaZn", "space_group": "Pm-3m", "share_of_atoms": 0.611, "formation_energy_eV_per_atom": -0.329, "structure_is_from": "the Materials Project"}, {"formula": "La5Sn3", "space_group": "P6_3/mcm", "share_of_atoms": 0.222, "formation_energy_eV_per_atom": -0.832, "structure_is_from": "the Materials Project"}, {"formula": "LaZn2", "space_group": "Imma", "share_of_atoms": 0.167, "formation_energy_eV_per_atom": -0.4, "structure_is_from": "the Materials Project"}], "energy_above_that_mixture_meV_per_atom": 41}, "notes_on_the_results": {"notes": ["No lower state came from starting with parallel or opposed spins. The first, coarse run had moments, which died in the relaxation."]}, "run_times": {"relaxation_and_ground_state": ["The learned potential PET-MAD, first guess at the structure, which DFT may not use (12 atoms): 14 s on 4 vCPUs (AMD EPYC).", "r²SCAN single point, 3 runs (12 atoms): from 20 s (144 k-points, light settings) to 25 s (24 k-points, spin-polarised) on 4 vCPUs (AMD EPYC), summing to 65 s.", "r²SCAN single point, 16 runs: from 14 s (12 atoms, 270 k-points) to 41 s (12 atoms, 144 k-points, spin-polarised, light settings) on 16 vCPUs, summing to 6.5 min.", "r²SCAN relaxation, 2 runs (12 atoms, 144 k-points, spin-polarised, 5 steps): 47 to 52 s each on 16 vCPUs (AMD EPYC).", "r²SCAN single point with band energies (12 atoms, 144 k-points, bands at 116 k-points): 20 s on 16 vCPUs (AMD EPYC).", "r²SCAN single point with density of states (12 atoms, 72 k-points, 576-point k-mesh for the density of states): 15 s on 16 vCPUs (AMD EPYC).", "r²SCAN+SOC single point with density of states (12 atoms, 72 k-points, 576-point k-mesh for the density of states): 74 s on 16 vCPUs (AMD EPYC).", "Together these used 2.8 vCPU-hours."]}}